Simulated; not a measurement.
{"material": "amorphous Hf₅₄La₄₆ oxynitride with 15% N", "family": "amorphous high-κ oxides", "design": {"base": "Hf", "second": "La", "second_percent": 46, "third": null, "third_percent": 0, "fourth": null, "fourth_percent": 0, "nitrogen": 15}, "nominal_atomic_percent": {"Hf": 20.4, "La": 17.38, "N": 9.33, "O": 52.88}, "method": "One cell of this glass, which learned potentials quenched from the melt and DFT then relaxed. One cell's values scatter about the glass's. Springs kept the hot anions from pairing. So fast a quench leaves more disorder than a real glass has, and the composition may really crystallise or unmix. VASP then calculated the cells in r²SCAN+rVV10 at one k-point, without spin. A cell counts as relaxed if no force is over 0.15 eV/Å. A learned potential proposes how the ions follow a strain or a field, and directions in which it slides are pinned. That can leave one cell's modulus a fifth too high. The moduli are Voigt's averages, an upper bound. Neighbours are counted within 1.32 times the cation's usual distance to its three nearest anions, and their means are over the cations. The mean bond length averages each kind of bond's median. The formation energy is from the elements' crystals and molecules, whose runs had their own cutoff and k-meshes, with no correction. The electrons' responses are plain r²SCAN's. The spectrum is of independent electrons on a finer mesh, with the empty bands raised by HSE06's shift. Tauc's line is fitted where α is 30,000 to 200,000 per cm, and no gap is given where it ends well below the cells' lowest transitions. The index is at 633 nm, from ε∞ in a finite field, with that spectrum's dispersion.", "check_against_measurements": {"summary": "Against measurements on dense films and bulk glasses of oxides and oxynitrides, this method's mean error, and its root-mean-square error in a change, were: density 1% low and 5% (45 cases); Young's modulus 18% low and 21% (29 cases); index 1% high and 3% (34 cases); dielectric constant κ 3% low and 37% (76 cases); Tauc gap 13% low and 23% (31 cases, and 1 with no value). Over amorphous materials of all sorts, they were 1% high and 2% for 50 bond lengths, and 1% high and 13% for 53 coordination numbers. No formation energy or thermal conductivity was compared.", "properties": {"density": {"bar": "met", "least_change_taken_as_resolved": "12%"}, "Young's modulus": {"bar": "missed, with an error in a change of 21% (23% among films), against a bar of 11% and 64% for predicting no change", "least_change_taken_as_resolved": "26%"}, "refractive index": {"bar": "missed, with an error in a change of 4.1% among films, against a bar of 3.5% and 19% for predicting no change", "least_change_taken_as_resolved": "7%"}, "dielectric constant κ": {"bar": "missed, with an error in a change of 37% (45% among films), against a bar of 15% and 90% for predicting no change", "least_change_taken_as_resolved": "57%"}, "Tauc gap": {"bar": "missed, with an error in a change of 23%, against a bar of 9% and 39% for predicting no change", "least_change_taken_as_resolved": "26%"}, "mean bond length": {"bar": "missed, with an error in a change of 2.7% among films, against a bar of 2% and 22% for predicting no change", "least_change_taken_as_resolved": "4%"}, "mean coordination number": {"bar": "missed, with an error in a change of 13% (15% among films), against a bar of 10% and 69% for predicting no change", "least_change_taken_as_resolved": "17%"}}}, "known_limit": "In the comparison with measurements, five of nine films with much La or Zr had a calculated κ of 1.6 to 1.8 times the measured one, though two of LaLuO₃ had a third too little. So a rise in κ that comes from adding either may not be real.", "atoms_in_the_cell": {"Hf": 20, "La": 17, "N": 9, "O": 52}, "density_g_per_cm3": 8.162, "youngs_modulus_gpa": 122.223, "mean_coordination": 6.595, "mean_bond_length_angstrom": 2.322, "formation_energy_ev_per_atom": -3.435, "bulk_modulus_gpa": 109.146, "shear_modulus_gpa": 46.531, "failures": [], "structure_from_the_learned_potential": {"cubic_cell_side_angstrom": 11.207, "positions_angstrom": {"Hf": [[6.485, 8.092, 10.66], [0.36, 7.968, 8.222], [0.808, 3.176, 9.969], [7.006, 5.398, 5.091], [7.864, 2.866, 6.471], [3.049, 1.579, 2.366], [5.394, 6.473, 2.728], [0.986, 10.82, 10.634], [6.562, 10.747, 8.129], [5.742, 5.705, 8.539], [9.025, 9.258, 9.374], [7.791, 5.57, 1.014], [8.752, 0.071, 0.595], [0.298, 6.271, 11.149], [7.783, 8.376, 6.597], [3.239, 8.208, 9.498], [1.029, 10.018, 5.229], [2.842, 10.98, 7.534], [1.968, 5.07, 7.88], [0.18, 0.3, 2.396]], "La": [[10.452, 3.757, 1.967], [3.779, 4.747, 0.074], [6.356, 2.713, 2.6], [0.563, 2.527, 5.466], [9.874, 8.304, 2.04], [4.917, 0.267, 5.027], [2.35, 5.257, 3.666], [9.293, 5.341, 8.453], [4.504, 3.512, 6.109], [4.143, 7.836, 5.717], [4.274, 0.223, 10.818], [10.448, 6.624, 5.214], [6.337, 9.903, 2.323], [7.121, 2.562, 10.094], [10.093, 0.925, 8.139], [8.676, 11.002, 4.835], [2.676, 8.767, 2.204]], "N": [[1.786, 6.695, 9.488], [3.022, 10.064, 5.522], [8.485, 0.105, 9.722], [8.669, 8.194, 4.788], [6.732, 3.391, 4.855], [9.762, 5.986, 1.221], [4.924, 5.691, 4.555], [7.074, 8.812, 8.854], [1.859, 0.308, 1.182]], "O": [[5.744, 0.968, 9.305], [6.815, 0.571, 3.753], [0.166, 8.589, 6.232], [11.003, 0.337, 4.424], [2.258, 4.297, 5.975], [0.502, 3.346, 7.971], [4.825, 6.995, 9.974], [9.557, 1.936, 5.917], [8.652, 10.249, 7.247], [6.515, 6.78, 6.768], [9.385, 7.695, 7.72], [0.255, 6.066, 7.338], [5.403, 4.176, 9.741], [6.894, 0.811, 0.888], [4.204, 11.153, 2.617], [2.352, 0.503, 9.391], [1.28, 4.358, 0.628], [3.549, 6.434, 1.893], [7.382, 6.096, 10.143], [8.683, 2.976, 8.434], [3.93, 5.795, 7.588], [11.046, 9.898, 9.03], [10.611, 4.55, 10.155], [7.474, 5.656, 3.178], [4.002, 2.465, 3.961], [5.712, 4.858, 1.433], [8.848, 4.974, 6.088], [8.089, 3.58, 1.006], [6.52, 4.252, 7.37], [4.433, 9.945, 8.594], [4.906, 8.383, 3.444], [10.384, 7.536, 9.982], [6.166, 9.709, 6.248], [2.602, 3.849, 9.362], [0.066, 4.619, 3.995], [1.165, 2.135, 3.066], [8.713, 10.287, 2.504], [2.199, 8.872, 7.921], [9.864, 1.448, 1.693], [11.162, 1.408, 10.259], [8.288, 9.126, 0.111], [4.112, 2.456, 0.962], [0.892, 7.465, 1.39], [2.441, 9.313, 10.887], [10.675, 10.285, 0.731], [0.975, 0.287, 6.759], [5.194, 9.378, 0.268], [3.841, 1.332, 6.818], [6.81, 7.431, 1.424], [2.16, 7.277, 4.44], [6.914, 1.126, 6.774], [0.682, 9.577, 3.2]]}}, "structure_relaxed_by_dft": {"cubic_cell_side_angstrom": 11.191, "positions_angstrom": {"Hf": [[6.487, 8.064, 10.652], [0.378, 7.951, 8.224], [0.831, 3.145, 9.945], [7.014, 5.403, 5.077], [7.87, 2.878, 6.471], [3.023, 1.582, 2.368], [5.393, 6.485, 2.712], [0.979, 10.798, 10.635], [6.566, 10.748, 8.137], [5.749, 5.738, 8.511], [9.018, 9.219, 9.35], [7.787, 5.546, 1.005], [8.73, 0.077, 0.569], [0.311, 6.259, 11.131], [7.781, 8.373, 6.565], [3.272, 8.228, 9.479], [1.011, 9.997, 5.235], [2.826, 10.983, 7.545], [1.979, 5.075, 7.878], [0.141, 0.281, 2.406]], "La": [[10.455, 3.723, 1.959], [3.768, 4.774, 0.047], [6.334, 2.719, 2.589], [0.581, 2.534, 5.457], [9.839, 8.272, 2.061], [4.907, 0.262, 5.016], [2.356, 5.247, 3.653], [9.284, 5.346, 8.462], [4.51, 3.515, 6.12], [4.134, 7.83, 5.718], [4.274, 0.225, 10.846], [10.469, 6.588, 5.208], [6.345, 9.888, 2.307], [7.074, 2.582, 10.077], [10.091, 0.926, 8.129], [8.651, 11.032, 4.854], [2.655, 8.771, 2.207]], "N": [[1.798, 6.693, 9.477], [3.007, 10.067, 5.506], [8.434, 0.099, 9.676], [8.641, 8.115, 4.748], [6.735, 3.385, 4.839], [9.757, 5.957, 1.233], [4.928, 5.703, 4.547], [7.051, 8.782, 8.838], [1.841, 0.274, 1.213]], "O": [[5.711, 0.967, 9.295], [6.808, 0.578, 3.742], [0.175, 8.559, 6.24], [10.982, 0.342, 4.437], [2.266, 4.294, 5.98], [0.495, 3.296, 7.961], [4.822, 6.973, 9.97], [9.552, 1.939, 5.915], [8.653, 10.225, 7.229], [6.515, 6.778, 6.755], [9.375, 7.701, 7.716], [0.253, 6.046, 7.342], [5.391, 4.191, 9.685], [6.857, 0.798, 0.868], [4.225, 11.161, 2.566], [2.342, 0.541, 9.404], [1.297, 4.337, 0.628], [3.55, 6.43, 1.894], [7.394, 6.088, 10.126], [8.656, 2.994, 8.432], [3.926, 5.829, 7.576], [11.04, 9.874, 9.036], [10.637, 4.545, 10.128], [7.45, 5.606, 3.153], [3.97, 2.462, 3.964], [5.704, 4.866, 1.396], [8.842, 4.955, 6.085], [8.08, 3.561, 0.981], [6.512, 4.276, 7.335], [4.418, 9.927, 8.571], [4.896, 8.379, 3.431], [10.367, 7.506, 9.972], [6.178, 9.706, 6.216], [2.616, 3.842, 9.327], [0.067, 4.579, 4.013], [1.137, 2.12, 3.055], [8.722, 10.294, 2.513], [2.213, 8.852, 7.895], [9.825, 1.448, 1.693], [11.127, 1.403, 10.269], [8.267, 9.135, 0.108], [4.067, 2.467, 0.954], [0.887, 7.454, 1.398], [2.434, 9.305, 10.86], [10.642, 10.275, 0.721], [0.957, 0.264, 6.779], [5.166, 9.328, 0.26], [3.826, 1.333, 6.807], [6.847, 7.43, 1.441], [2.129, 7.247, 4.456], [6.927, 1.123, 6.759], [0.65, 9.545, 3.22]]}}, "run_times": ["melt and quench on the learned potential PET-MAD-S 1.6 (with VASP's single points, to correct its pressure), 6 runs (98 to 103 atoms): 5,652 to 10,372 s each on 4 vCPUs (AMD EPYC, Intel Xeon).", "r²SCAN+rVV10 relaxation in VASP, 6 runs (98 to 103 atoms): 624 to 3,049 s each on 16 vCPUs (AMD EPYC, Intel Xeon).", "r²SCAN response to a field in VASP, 4 runs (98 to 103 atoms): 2,715 to 4,446 s each on 16 vCPUs (AMD EPYC).", "r²SCAN+rVV10 force constants in VASP, 4 runs (98 to 103 atoms): 1,060 to 1,921 s each on 16 vCPUs (AMD EPYC, Intel Xeon).", "r²SCAN+rVV10 elastic constants in VASP, 6 runs (98 to 103 atoms): 1,641 to 5,587 s each on 16 vCPUs (AMD EPYC, Intel Xeon).", "HSE06 levels in VASP, 4 runs (98 to 103 atoms): 394 to 1,115 s each on 16 vCPUs (AMD EPYC).", "r²SCAN optical spectrum in VASP, 4 runs (98 to 103 atoms): 1,071 to 1,511 s each on 16 vCPUs (AMD EPYC).", "a step, with no result: 8,398 s on 16 vCPUs (AMD EPYC)."]}